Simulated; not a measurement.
{"formula": "BaAgNbS4", "space_group": "P2_1/m", "property": "refractive index and optical absorption", "method": {"name": "r²SCAN+rVV10 by independent particles, moved to HSE06's gap, without excitons, local fields, phonons or spin–orbit coupling", "program": "dft", "known_error": "In our tests on 54 crystals with direct gaps over 1.2 eV, it missed the refractive index measured below the gap by 3% on average, while Abbe numbers were about a quarter too high, and absorption near the edge was often only half the measured."}, "notes": ["The onsets share the error of HSE06's gap. In our tests on nine compounds of Cu with an early transition metal, HSE06 was usually too wide, by 0.3 eV on average, and in two such oxides of Ag it was within 0.25.", "Coordinates of k are in the reciprocal axes of the conventional cell.", "The remaining notes are on the crystal's structure and ground state.", "r²SCAN+rVV10 puts Cu's and Ag's filled d levels too high, so such a compound's gap is typically 0.6 to 1.1 eV too narrow, and can close."], "structure": {"cell": {"a": 6.093, "b": 7.125, "c": 8.524, "beta": 104.82}, "sites": [["Ag", "2e", 0.2096, 0.25, 0.3714], ["Ba", "2e", 0.2546, 0.25, 0.9194], ["Nb", "2e", 0.6991, 0.25, 0.3147], ["S", "2e", 0.8575, 0.25, 0.0959], ["S", "2e", 0.9565, 0.25, 0.5602], ["S", "4f", 0.4621, -0.0022, 0.2716]], "relaxed_in": "r²SCAN+rVV10", "starting_structure": "a calculated one from the Alexandria database"}, "values": {"refractive_index_at_long_wavelengths": 2.51, "electronic_permittivity": 6.31, "refractive_index_at_589_nm": 2.75, "refractive_index_at_589_nm_by_polarisation": {"along b": 2.66, "at 24° from c": 2.72, "at 39° from a": 2.87}, "birefringence_at_long_wavelengths": 0.152, "birefringence_at_589_nm": 0.208, "abbe_number": 6.4, "onset_of_direct_absorption_at_1_per_μm_eV": 2.79, "onset_above_band_gap_eV": 0.16, "onset_of_direct_absorption_at_10_per_μm_eV": 2.93, "direct_absorption_at_589_nm_per_μm": 0, "efficiency_of_an_ideal_solar_cell_0.5_μm_thick_by_direct_absorption_percent": 6.8}, "ground_state": {"method": "r²SCAN+rVV10", "program": "dft", "energy_above_hull_meV_per_atom": 64, "magnetic_order": "none"}, "notes_on_the_results": {"notes": ["Every transition is moved up by 0.62 eV, which makes the least direct gap 2.77 eV, as in HSE06. The band gap in HSE06 is 2.63 eV, and without phonons nothing is absorbed between the two.", "The transition across r²SCAN+rVV10's least direct gap, at the zone-boundary point k = (0.5, 0, 0), is weak: its Kane energy 2|p|²/m is 0.46 eV, as a mean over polarisations. That is summed over the 2 transitions within about 0.03 eV of the lowest. The first transition at that point whose mean Kane energy is 1 eV or more lies 0.87 eV higher.", "Some polarisation reaches 1 per μm at 2.77 eV, and at 2.86 eV all of them do, a spread of 0.09 eV. The first polarisation lies along b and the last at 42° from a, 90° apart.", "Up to 10 eV, the mean ε₂, smoothed, has peaks of 6.0 at 3.3 eV, 7.2 at 4.0 eV and 6.8 at 6.1 eV.", "Sunlight (AM1.5G) offers 4.7 mA/cm² above the band gap of 2.63 eV, of which a film 500 nm thick on a mirror, with no reflection at its front, absorbs 3.2 by direct transitions. With only the radiative loss of a perfect absorber with that gap, a film's efficiency would be 6.8%."]}, "run_times": {"this_property": ["HSE06 single point with band energies (14 atoms, 24 k-points, bands at 5 k-points): 27 s on 16 vCPUs (AMD EPYC).", "r²SCAN+rVV10 single point with independent-particle optics, 2 runs (14 atoms, 48 k-points): 52 s (1 k-point for the optics, 45 empty bands) and 16 min (85 empty bands) on 4 vCPUs (AMD EPYC).", "Together these used 75 vCPU-minutes."]}}